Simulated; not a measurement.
{"formula": "KCrO2", "space_group": "R-3m", "property": "band gap and magnetic moments under pressure", "method": {"name": "r²SCAN+U (U = 1 eV on Cr), from cells of slightly less and more volume with the shape and atoms relaxed, at 0 K", "program": "dft", "known_error": "In our tests of r²SCAN on nine mostly stiff crystals without moments, the gap's dE/d ln V was on average 1.0 eV from the measured one and its dE/dP 7 meV per GPa, though a soft crystal's error per GPa can be many times that, and those tests say nothing of a magnet's slopes."}, "notes": ["The remaining notes are on the crystal's structure and ground state.", "In our tests on oxides, the gap in r²SCAN with a U missed measured ones by 0.5 eV on average, and was about as often too wide as too narrow.", "r²SCAN+U can choose the wrong magnetic order, or give one to a crystal that really has none."], "caution": "Some of these results are doubtful; see the notes after them.", "structure": {"cell": {"a": 3.055, "c": 17.85}, "sites": [["K", "3a", 0, 0, 0], ["Cr", "3b", 0, 0, 0.5], ["O", "6c", 0, 0, 0.2236]], "relaxed_in": "r²SCAN+U (U = 1 eV on Cr)", "starting_structure": "a measured one from the Crystallography Open Database"}, "values": {"gap_slope_with_pressure_meV_per_GPa": null, "gap_slope_with_log_volume_eV": null, "least_direct_gap_slope_with_log_volume_eV": 2.59, "log_moment_slope_with_log_volume": 0.2, "hydrostatic_bulk_modulus_GPa": 129}, "ground_state": {"method": "r²SCAN+U", "program": "dft", "energy_above_hull_meV_per_atom": 0, "band_gap_eV": 3.22, "magnetic_order": "antiferromagnetic"}, "notes_on_the_results": {"notes": ["With 2% less and more volume (steps of 0.02 in ln V), and the shape and atoms relaxed, in the same magnetic order, the pressure changes by +2.69 and −2.46 GPa, which is a bulk modulus of 129 GPa. Each 1% of volume changes a by 0.32% and c by 0.37%.", "The r²SCAN+U gap changes by −50 meV when squeezed and by −15 meV when stretched. Those make no single slope, as the bottom of the conduction bands moves to another k-point when stretched. The squeezed side alone gives a dE/d ln V of 2.51 eV and the stretched side −0.76, and neither counts as a result.", "The least direct gap changes by −53 meV when squeezed and by +50 meV when stretched, so its dE/d ln V is 2.59 eV and its dE/dP is −20.1 meV per GPa.", "The integral of the spin density's size, which is 0.77 μB per atom, changes by −0.40% when squeezed and by +0.41% when stretched, so d ln m/d ln V is 0.20.", "The remaining notes are on the crystal's structure and ground state.", "The lowest calculated mixture of competing phases rests on the fitted energy of Cr, with which that metal's compounds are usually off by 0.1 eV for each of its atoms, and seldom by over 0.3. Alloys and other metal-rich compounds of Cr are left out in r²SCAN+U, and one of them might lower the mixture."]}, "run_times": {"this_property": ["r²SCAN+U relaxation in a fixed cell, 7 runs (16 atoms, 225 k-points, spin-polarised): from 16 s (3 steps) to 24 s (4 steps) on 16 vCPUs (AMD EPYC), summing to 2.2 min.", "r²SCAN+U single point with band energies, 3 runs (16 atoms, 225 k-points, spin-polarised): from 12 s (bands at 36 k-points) to 18 s (bands at 65 k-points) on 16 vCPUs (AMD EPYC), summing to 43 s.", "Together these used 47 vCPU-minutes."]}}